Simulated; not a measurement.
{"formula": "K5Nb(CN)8", "space_group": "I-4", "property": "Raman spectrum", "method": {"name": "harmonic modes at Γ, from force constants, Born charges and Raman tensors by perturbation theory in r²SCAN, with Placzek's formula for a powder's areas at 532 nm and 300 K, off resonance", "program": "The DFT code, with our own scripts for the modes, their symmetries and their areas", "known_error": "In our tests on 40 insulators, half of 110 measured Raman lines were met within 1.4%, and nine in ten within 7%; the line of largest area was the one that is measured strongest in 8 of 10 crystals (whose spectra we took from memory), and no efficiency was set against a measured one."}, "notes": ["Strongest means of largest area. Widths aren't calculated, and a narrow line may stand taller.", "A mode whose frequency is imaginary or zero has no Raman strength.", "Only a few kinds of bond are examined in naming a mode's motion, so it may also stretch others.", "Polar modes are given at their transverse frequencies, with only the Raman area that is scattered within about 15 cm⁻¹ of those. Their longitudinal and oblique waves scatter at other frequencies, and are left out of the lines, the total and the shares.", "A negative frequency is an imaginary one.", "Stability away from Γ wasn't calculated.", "The remaining notes are on the crystal's structure and ground state.", "The gap in r²SCAN is typically 20 to 30% too narrow, by our tests."], "caution": "Some of these results are doubtful; see the notes after them.", "structure": {"cell": {"a": 9.197, "c": 9.091}, "sites": [["K", "2a", 0, 0, 0], ["K", "8g", 0.1283, 0.2313, 0.6447], ["Nb", "2c", 0, 0.5, 0.25], ["C", "8g", 0.0341, 0.364, 0.0465], ["C", "8g", 0.0651, 0.274, 0.3077], ["N", "8g", 0.0471, 0.2963, 0.9387], ["N", "8g", 0.1006, 0.1536, 0.3303]], "relaxed_in": "r²SCAN", "starting_structure": "a measured one from the Crystallography Open Database"}, "values": {"lines_allowed_by_symmetry": 47, "strongest_line_cm-1": 2150, "strongest_line_percent_of_area": 18, "strongest_line_efficiency_1e-9_per_cm_per_sr": 250, "total_efficiency_1e-9_per_cm_per_sr": 1400, "lines": [{"frequency_cm-1": -10, "symmetry": "B", "area_percent_of_strongest": null, "kinetic_energy_and_motion": "K 90%"}, {"frequency_cm-1": 41, "symmetry": "E", "area_percent_of_strongest": null, "kinetic_energy_and_motion": "K 47%, N 39%"}, {"frequency_cm-1": 58, "symmetry": "B", "area_percent_of_strongest": "<1", "kinetic_energy_and_motion": "K 52%, N 35%"}, {"frequency_cm-1": 90, "symmetry": "A", "area_percent_of_strongest": 1, "kinetic_energy_and_motion": "K 58%, N 35%"}, {"frequency_cm-1": 96, "symmetry": "A", "area_percent_of_strongest": 1, "kinetic_energy_and_motion": "K 89%"}, {"frequency_cm-1": 99, "symmetry": "E", "area_percent_of_strongest": 3, "kinetic_energy_and_motion": "K 57%, N 29%"}, {"frequency_cm-1": 109, "symmetry": "E", "area_percent_of_strongest": 3, "kinetic_energy_and_motion": "K 45%, N 35%"}, {"frequency_cm-1": 109, "symmetry": "B", "area_percent_of_strongest": 11, "kinetic_energy_and_motion": "K 92%"}, {"frequency_cm-1": 119, "symmetry": "A", "area_percent_of_strongest": 5, "kinetic_energy_and_motion": "K 86%"}, {"frequency_cm-1": 120, "symmetry": "E", "area_percent_of_strongest": 3, "kinetic_energy_and_motion": "K 51%, N 28%"}, {"frequency_cm-1": 128, "symmetry": "B", "area_percent_of_strongest": 5, "kinetic_energy_and_motion": "K 50%, N 39%"}, {"frequency_cm-1": 135, "symmetry": "A", "area_percent_of_strongest": 1, "kinetic_energy_and_motion": "K 47%, N 42%"}, {"frequency_cm-1": 136, "symmetry": "E", "area_percent_of_strongest": 4, "kinetic_energy_and_motion": "K 78%, N 15%"}, {"frequency_cm-1": 138, "symmetry": "B", "area_percent_of_strongest": 5, "kinetic_energy_and_motion": "K 49%, Nb 24%, N 17%"}, {"frequency_cm-1": 140, "symmetry": "E", "area_percent_of_strongest": 7, "kinetic_energy_and_motion": "N 55%, K 31%; shifts CN groups"}, {"frequency_cm-1": 152, "symmetry": "A", "area_percent_of_strongest": "<1", "kinetic_energy_and_motion": "N 71%, C 22%; shifts CN groups"}, {"frequency_cm-1": 159, "symmetry": "A", "area_percent_of_strongest": 4, "kinetic_energy_and_motion": "N 76%; shifts CN groups"}, {"frequency_cm-1": 167, "symmetry": "E", "area_percent_of_strongest": 22, "kinetic_energy_and_motion": "N 59%, K 27%; shifts CN groups"}, {"frequency_cm-1": 167, "symmetry": "B", "area_percent_of_strongest": 8, "kinetic_energy_and_motion": "N 66%, K 24%; shifts CN groups"}, {"frequency_cm-1": 176, "symmetry": "B", "area_percent_of_strongest": 21, "kinetic_energy_and_motion": "N 85%; shifts CN groups"}, {"frequency_cm-1": 182, "symmetry": "E", "area_percent_of_strongest": 26, "kinetic_energy_and_motion": "N 66%, K 21%; shifts CN groups"}, {"frequency_cm-1": 185, "symmetry": "B", "area_percent_of_strongest": 34, "kinetic_energy_and_motion": "N 86%; shifts CN groups"}, {"frequency_cm-1": 201, "symmetry": "A", "area_percent_of_strongest": 11, "kinetic_energy_and_motion": "N 85%; shifts CN groups"}, {"frequency_cm-1": 312, "symmetry": "E", "area_percent_of_strongest": 10, "kinetic_energy_and_motion": "C 53%, N 45%; shifts CN groups"}, {"frequency_cm-1": 320, "symmetry": "A", "area_percent_of_strongest": 4, "kinetic_energy_and_motion": "N 55%, C 45%; shifts CN groups"}, {"frequency_cm-1": 321, "symmetry": "E", "area_percent_of_strongest": "<1", "kinetic_energy_and_motion": "C 67%, N 33%; turns CN groups"}, {"frequency_cm-1": 328, "symmetry": "B", "area_percent_of_strongest": "<1", "kinetic_energy_and_motion": "C 73%, N 26%; turns CN groups"}, {"frequency_cm-1": 334, "symmetry": "A", "area_percent_of_strongest": 1, "kinetic_energy_and_motion": "C 70%, N 30%; turns CN groups"}, {"frequency_cm-1": 335, "symmetry": "B", "area_percent_of_strongest": 1, "kinetic_energy_and_motion": "N 54%, C 46%; shifts CN groups"}, {"frequency_cm-1": 348, "symmetry": "E", "area_percent_of_strongest": "<1", "kinetic_energy_and_motion": "C 55%, N 37%"}, {"frequency_cm-1": 348, "symmetry": "B", "area_percent_of_strongest": "<1", "kinetic_energy_and_motion": "C 60%, N 32%"}, {"frequency_cm-1": 359, "symmetry": "A", "area_percent_of_strongest": 8, "kinetic_energy_and_motion": "N 54%, C 46%; shifts CN groups"}, {"frequency_cm-1": 399, "symmetry": "A", "area_percent_of_strongest": "<1", "kinetic_energy_and_motion": "C 84%, N 16%; turns CN groups"}, {"frequency_cm-1": 402, "symmetry": "E", "area_percent_of_strongest": 15, "kinetic_energy_and_motion": "C 65%, N 23%; turns CN groups"}, {"frequency_cm-1": 418, "symmetry": "A", "area_percent_of_strongest": "<1", "kinetic_energy_and_motion": "C 85%; turns CN groups"}, {"frequency_cm-1": 434, "symmetry": "E", "area_percent_of_strongest": "<1", "kinetic_energy_and_motion": "C 86%; turns CN groups"}, {"frequency_cm-1": 450, "symmetry": "B", "area_percent_of_strongest": "<1", "kinetic_energy_and_motion": "C 80%; turns CN groups"}, {"frequency_cm-1": 452, "symmetry": "B", "area_percent_of_strongest": 1, "kinetic_energy_and_motion": "C 83%; turns CN groups"}, {"frequency_cm-1": 467, "symmetry": "A", "area_percent_of_strongest": 5, "kinetic_energy_and_motion": "C 89%; turns CN groups"}, {"frequency_cm-1": 475, "symmetry": "B", "area_percent_of_strongest": "<1", "kinetic_energy_and_motion": "C 60%, Nb 27%"}, {"frequency_cm-1": 496, "symmetry": "E", "area_percent_of_strongest": "<1", "kinetic_energy_and_motion": "C 65%, Nb 24%; turns CN groups"}, {"frequency_cm-1": 2074, "symmetry": "E", "area_percent_of_strongest": 37, "kinetic_energy_and_motion": "C 55%, N 45%; stretches C–N"}, {"frequency_cm-1": 2081, "symmetry": "B", "area_percent_of_strongest": 86, "kinetic_energy_and_motion": "C 55%, N 45%; stretches C–N"}, {"frequency_cm-1": 2110, "symmetry": "A", "area_percent_of_strongest": 54, "kinetic_energy_and_motion": "C 55%, N 45%; stretches C–N"}, {"frequency_cm-1": 2132, "symmetry": "B", "area_percent_of_strongest": 11, "kinetic_energy_and_motion": "C 55%, N 45%; stretches C–N"}, {"frequency_cm-1": 2135, "symmetry": "E", "area_percent_of_strongest": 45, "kinetic_energy_and_motion": "C 55%, N 45%; stretches C–N"}, {"frequency_cm-1": 2150, "symmetry": "A", "area_percent_of_strongest": 100, "kinetic_energy_and_motion": "C 55%, N 45%; stretches C–N"}], "optical_modes_by_where_symmetry_allows_them": {"Raman": "15A", "Raman and infrared": "16B + 16E"}, "mean_electronic_permittivity": 2.88}, "ground_state": {"method": "r²SCAN", "program": "dft", "energy_above_hull_meV_per_atom": 141, "magnetic_order": "none"}, "notes_on_the_results": {"notes": ["Its lines under 50 cm⁻¹ aren't counted among the strongest, in the shares or in the efficiencies. They lie close to the laser's own line, and their areas go nearly as the inverse square of an unsure frequency. As calculated, and in percent of the strongest line above 50 cm⁻¹, the area is 15 at 41 cm⁻¹.", "The line at 2081 cm⁻¹ is 86% as strong as the strongest, so a small error could make them change places.", "In the vibration at 2150 cm⁻¹, with the largest move of an atom taken as 0.1 Å, the first-order changes of length include +0.07 to +0.18 Å for C–N (1.17 Å long), −0.10 to −0.04 Å for Nb–C (2.23 to 2.25 Å long, and changing most at 2.25) and −0.08 to +0.01 Å for K–N (2.82 to 3.19 Å long, and changing most at 2.84).", "For the three strongest lines above 50 cm⁻¹, the sites with at least 15% of the kinetic energy are: C1 (49%) and N1 (39%) in the A line at 2150 cm⁻¹; C2 (55%) and N2 (45%) in the B line at 2081 cm⁻¹; C2 (49%) and N2 (39%) in the A line at 2110 cm⁻¹. An element's sites are numbered in the structure's order.", "With a least direct gap of only 2.00 eV in r²SCAN, the Raman strengths are rough, and in our test a gap of 1.2 eV gave ZnO the wrong strongest line. They grow fast as a gap narrows, so any error in the gap shows in them, and a laser of 2.33 eV that is near the real gap, or above it, gives other strengths, by resonance.", "The lowest frequency is too near zero to tell whether the crystal would distort, since for such a vibration a real one under 22 cm⁻¹ can't be told from an imaginary one."]}, "run_times": {"this_property": ["r²SCAN DFPT Γ-point phonons, permittivity and Born charges with their ground state (22 atoms, 45 k-points, further k-points of its own for the field's response): 70 s on 16 vCPUs (Intel Xeon).", "r²SCAN DFPT Raman tensors and χ⁽²⁾ with their ground state (22 atoms, 3×3×3 k-mesh, further k-points of its own for the field's response): 2.0 min on 16 vCPUs (Intel Xeon).", "Together these used 51 vCPU-minutes."]}}